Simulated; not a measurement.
{"formula": "BaCaPb2Cl8", "space_group": "Pmmm", "property": "effective masses", "method": {"name": "r²SCAN+rVV10 without spin–orbit coupling or phonons, as the bare bands' conductivity masses, averaged over each edge's carriers at 300 K", "program": "The DFT code and BoltzTraP2 26.3.1", "known_error": "Without spin–orbit coupling, masses in compounds of Tl, Pb, Bi, Po or At can be far off, and in our tests on two lead chalcogenides were about four times the measured ones or more."}, "notes": ["A carrier's mass is the harmonic mean over directions.", "The distance to the next band is the least at one k-point, among the states within 0.1 eV of the edge.", "Spin–orbit coupling on its heavy atoms can change the masses markedly.", "Coordinates of k are in the reciprocal axes of the conventional cell.", "The remaining notes are on the crystal's structure and ground state.", "Without spin–orbit coupling, the gap in r²SCAN+rVV10 of a halide of Tl or Pb is typically about 10% too narrow.", "With spin–orbit coupling a gap in r²SCAN+rVV10 is usually too narrow, so it needn't be nearer the real one than the gap without."], "structure": {"cell": {"a": 4.983, "b": 6.967, "c": 9.757}, "sites": [["Ba", "1a", 0, 0, 0], ["Ca", "1c", 0, 0, 0.5], ["Pb", "2t", 0.5, 0.5, 0.2606], ["Cl", "2o", 0.5, 0.2612, 0], ["Cl", "2p", 0.5, 0.2363, 0.5], ["Cl", "4u", 0, 0.2512, 0.267]], "relaxed_in": "r²SCAN+rVV10", "starting_structure": "a calculated one from the Alexandria database"}, "values": {"electron_mass_mₑ": 0.45, "electron_masses_by_direction_mₑ": {"along c": 0.36, "along a": 0.37, "along b": 0.92}, "electron_density_of_states_mass_mₑ": 0.48, "effective_density_of_conduction_states_at_300_K_per_cm3": 8.5e+18, "conduction_bottom_at": "zone-boundary point k = (0, 0.5, 0)", "distance_to_the_next_conduction_band_eV": 1.33, "hole_mass_mₑ": 1.6, "hole_masses_by_direction_mₑ": {"along b": 1.3, "along a": 1.6, "along c": 1.8}, "hole_density_of_states_mass_mₑ": 2.0, "effective_density_of_valence_states_at_300_K_per_cm3": 7.3e+19, "valence_top_at": "zone-boundary point k = (0, 0.5, 0)", "distance_to_the_next_valence_band_eV": 0.26}, "ground_state": {"method": "r²SCAN+rVV10", "program": "dft", "energy_above_hull_meV_per_atom": 41, "magnetic_order": "none"}, "notes_on_the_results": {"notes": ["The remaining notes are on the crystal's structure and ground state.", "The crystal's relaxation began in space group P2/m with 12 atoms in the primitive cell, and ended within 0.03 Å of the higher symmetry of space group Pmmm."]}, "run_times": {"this_property": ["r²SCAN+rVV10 single point with band energies, 6 runs (12 atoms, 36 k-points): from 4 s (bands at 52 k-points) to 18 s (bands at 320 k-points) on 16 vCPUs, summing to 49 s.", "BoltzTraP2, band interpolation and Boltzmann transport (12 atoms, 5 bands, 726 irreducible k-points): 35 s on 4 vCPUs (AMD EPYC).", "Together these used 15 vCPU-minutes."]}}